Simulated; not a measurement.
{"material": "amorphous Si₅₁Sr₃₄Al₁₅ oxide", "nominal_atomic_percent": {"Al": 5.8, "O": 61.32, "Si": 19.73, "Sr": 13.15}, "how_its_cells_were_made": "The learned potential PET-MAD-S 1.6 cooled 6 melts of about 102 atoms (starting temperature 4000 to 4200 K) at 87 to 93 K/ps, with its pressure corrected to DFT's, to 45% of their starting temperature, and then to 300 K in a few ps. VASP, in r²SCAN+rVV10 without spin, then relaxed each glass's atoms and volume at 0 K. Springs kept the hot anions from pairing. So fast a quench leaves more disorder than a real glass has, and the composition may really crystallise or unmix.", "cell": "Number 5 of 6. One cell's values scatter about the glass's.", "atoms_in_the_cell": {"Al": 6, "O": 62, "Si": 20, "Sr": 13}, "structure": {"method": "A learned potential's quench, last relaxed in r²SCAN+rVV10 by our DFT code.", "cubic_cell_side_angstrom": 11.441, "positions_angstrom": {"Al": [[6.27, 3.09, 2.04], [1.95, 11.4, 1.33], [2.95, 7.19, 0.9], [8.01, 9.14, 10.17], [4.97, 5.67, 1.01], [5.07, 9.57, 10.72]], "O": [[10.58, 3.02, 1.14], [8.47, 1.62, 0.34], [1.82, 10.47, 11.29], [10.27, 6.0, 8.83], [1.62, 4.76, 4.97], [0.2, 2.97, 7.3], [8.2, 8.62, 0.43], [9.04, 8.34, 9.05], [4.69, 9.93, 6.31], [9.09, 3.64, 6.84], [8.6, 6.83, 6.93], [3.66, 5.89, 11.27], [1.39, 7.64, 11.42], [4.39, 1.41, 4.19], [1.3, 3.28, 9.63], [5.09, 1.31, 7.83], [6.02, 7.65, 7.18], [4.61, 3.25, 6.06], [1.88, 6.27, 8.66], [8.02, 3.4, 2.12], [5.37, 4.01, 0.91], [1.36, 9.14, 4.42], [5.85, 10.82, 3.44], [3.53, 11.34, 2.15], [0.9, 2.92, 3.1], [9.07, 6.98, 3.56], [2.77, 2.3, 7.7], [5.69, 3.62, 3.67], [6.93, 8.06, 2.66], [10.93, 9.79, 6.15], [1.52, 1.6, 0.96], [6.33, 8.74, 9.9], [1.51, 4.24, 0.9], [6.73, 1.38, 9.93], [3.61, 8.6, 10.95], [4.81, 11.01, 9.72], [7.09, 11.01, 8.06], [0.94, 0.71, 8.48], [0.77, 10.52, 2.36], [6.84, 1.94, 5.31], [1.38, 8.01, 6.8], [11.05, 5.3, 3.31], [6.64, 5.73, 5.44], [6.26, 6.71, 0.48], [5.72, 9.4, 0.92], [9.99, 1.11, 6.21], [4.06, 6.52, 2.25], [5.78, 1.42, 1.87], [4.85, 3.83, 8.7], [7.38, 8.32, 5.16], [9.25, 1.69, 9.21], [9.34, 1.2, 2.72], [11.12, 7.24, 5.13], [8.86, 9.75, 3.58], [3.7, 8.15, 7.99], [11.37, 7.91, 2.6], [10.7, 3.41, 4.98], [2.48, 8.48, 2.12], [4.08, 7.52, 5.39], [7.63, 5.94, 9.17], [1.63, 9.01, 9.16], [8.5, 10.84, 10.46]], "Si": [[8.32, 1.0, 10.28], [8.88, 6.77, 8.58], [2.13, 7.75, 8.2], [4.63, 8.36, 6.62], [1.13, 9.01, 2.8], [6.79, 8.12, 1.02], [9.18, 2.35, 1.63], [0.42, 8.63, 5.66], [1.22, 2.29, 8.39], [0.46, 4.1, 4.11], [0.78, 2.95, 1.46], [10.68, 6.84, 3.6], [5.99, 0.37, 8.86], [7.17, 7.02, 6.18], [10.28, 2.66, 6.43], [4.85, 0.51, 2.87], [8.14, 8.33, 3.72], [2.0, 8.99, 10.76], [5.44, 2.48, 4.84], [4.33, 2.78, 7.62]], "Sr": [[10.21, 11.03, 8.17], [8.16, 4.11, 4.59], [0.22, 5.47, 6.98], [3.35, 3.37, 10.95], [5.31, 6.52, 9.38], [6.93, 10.95, 5.68], [3.01, 11.04, 7.87], [7.63, 3.58, 8.64], [10.68, 11.41, 4.2], [4.51, 8.83, 3.39], [7.75, 10.98, 1.75], [4.0, 5.34, 4.54], [0.45, 5.47, 10.54]]}}, "density": {"method": "The volume that VASP's r²SCAN+rVV10 gave after the learned potential's quench.", "known_error": "It was 4% from the measured density (root mean square) in 45 oxide glasses and dense films.", "g_per_cm3": 3.17}, "thermal_conductivity": {"method": "Calculated by the harmonic theory of Allen and Feldman, in r²SCAN+rVV10 without spin, by our plane-wave PAW DFT code. That relaxed the cell's atoms again at its volume, to 0.003 eV/Å, and found its force constants by perturbation theory, at 500 eV and Γ. They were interpolated to 4×4×4 wavevectors, with the long-ranged forces of the Born charges. A mode's diffusivity sums its couplings to the others by the heat flux, and we gave that sum's delta function a Gaussian's standard deviation of 1.3 meV, which is four spacings of the lower half of the modes. The modes have Bose–Einstein statistics, and the structure is frozen at every temperature. Anharmonicity, the long free paths of sound waves, any electrons' heat and a film's interfaces are left out.", "known_error": "It usually reads low, and it failed its check on films. For about 55 bulk oxide glasses at room temperature, it gave a median 0.8 of the measured value, and 0.65 to 1.1 for eight in ten. About a quarter of those were measured as diffusivities, which we multiplied by our own heat capacities. For 19 oxide and nitride films the median was 0.8 too, but that range was 0.5 to 1.6, and it predicted the changes between one laboratory's films no better than assuming none. In–Zn and In–Ga–Zn oxides read 0.45 to 0.75, and no oxide of Hf or Zr could be checked. Other temperatures are nearly unchecked, and the cold values can be much lower still, as Si₃N₄'s was at 100 K.", "cautions": ["Some of these results are doubtful; see the notes after them."], "at_300_k_w_per_m_k": 0.661, "along_x_y_and_z_at_300_k_w_per_m_k": [0.636, 0.629, 0.716], "by_temperature_w_per_m_k": {"100 K": 0.374, "150 K": 0.486, "200 K": 0.562, "250 K": 0.618, "300 K": 0.661, "400 K": 0.719, "500 K": 0.755, "600 K": 0.778}, "notes_on_the_results": {"cautions": ["In this cell, some interpolated modes away from Γ are imaginary, and are left out."]}}, "dielectric_response": {"method": "Perturbation theory in r²SCAN+rVV10 by our DFT code, on a shifted 2×2×2 mesh, with the ions' part from the harmonic modes at Γ. One soft mode can dominate that part in a cell.", "known_error": "These weren't themselves checked against measurements. In 356 oxide cells both constants were a median 2% above those of a method in VASP, whose static constant erred by about 25% against measured oxides. That one was 1.6 to 1.8 times too high for five of nine films with much La or Zr, and only 0.4 to 0.6 of the four highest measured constants, those of Nb₂O₅, SrTa₂O₆, LaLuO₃ and a bismuth borate.", "electronic_dielectric_constant": 2.51, "static_dielectric_constant": 7.04, "mean_born_charges_e": {"Al": 2.58, "O": -1.73, "Si": 3.04, "Sr": 2.4}}, "run_times": ["r²SCAN+rVV10 relaxation, perturbation theory with a field and Allen–Feldman sums in our DFT code (101 atoms): 446 s on 16 vCPUs (AMD EPYC)."]}